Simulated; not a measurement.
{"formula": "Ba3V(BO3)3", "space_group": "R-3", "property": "band gap", "method": {"name": "HSE06, without phonons or spin–orbit coupling", "program": "dft", "known_error": "In our tests on seven magnetic oxides of Ti or V, HSE06's gap was 0.9 to 2.2 eV wider than the measured one."}, "notes": ["The least direct gap is taken within one spin.", "HSE06's band edges were sought on its k-mesh, at points where the ground state's bands lie at or near their edges, and where its own levels pointed to a narrower gap. So a place that symmetry doesn't fix is usually taken from those bands, and is only rough.", "Excitations within a partly filled d shell can absorb light far below this gap.", "Coordinates of k are in the reciprocal axes of the conventional cell.", "The remaining notes are on the crystal's structure and ground state.", "r²SCAN+U can choose the wrong magnetic order, or give one to a crystal that really has none."], "caution": "Some of these results are doubtful; see the notes after them.", "structure": {"cell": {"a": 12.641, "c": 9.233}, "sites": [["Ba", "18f", 0.0388, 0.4714, 0.3035], ["V", "3a", 0, 0, 0], ["V", "3b", 0, 0, 0.5], ["B", "18f", 0.0532, 0.1794, 0.233], ["O", "18f", 0.014, 0.258, 0.1897], ["O", "18f", 0.0286, 0.8872, 0.1379], ["O", "18f", 0.0461, 0.1503, 0.3791]], "relaxed_in": "r²SCAN+U (U = 1 eV on V)", "starting_structure": "a guess, made by putting other elements into another crystal's structure, and relaxing or resizing it with learned potentials"}, "values": {"band_gap_eV": 3.14, "gap_type": "indirect, but nearly direct", "valence_top_at": "Γ", "conduction_bottom_at": "near zone-boundary point k = (1, 0, 0)", "least_direct_gap_eV": 3.17, "least_direct_gap_at": "zone-boundary point k = (0.5, 0.5, 0)", "sizes_of_the_largest_moments_within_atomic_spheres_μB": {"V": 1.62}}, "ground_state": {"method": "r²SCAN+U", "program": "dft", "energy_above_hull_meV_per_atom": 0, "band_gap_eV": 1.51, "magnetic_order": "ferromagnetic", "kind_of_order_is_decided_in_this_method": false}, "notes_on_the_results": {"notes": ["Those differ slightly, which adds to the error of any difference between the runs, and can by itself fail a check.", "Both edges belong to the majority spin.", "HSE06's state is the lower of two that were found with the d or f orbitals filled differently, by 24 meV per atom.", "The remaining notes are on the crystal's structure and ground state.", "The magnetic order is undecided, since the lowest states are too close to rank with confidence."]}, "run_times": {"this_property": ["HSE06 single point with band energies (32 atoms, 3×3×3 k-mesh, bands at 3 k-points, spin-polarised): 5.8 min on 16 vCPUs (AMD EPYC).", "PBEsol+U single point (32 atoms, 2×2×2 k-mesh, spin-polarised): 14 s on 4 vCPUs (AMD EPYC).", "PBEsol+U search for the lowest filling of the orbitals (32 atoms, 2×2×2 k-mesh, spin-polarised, light settings): 96 s on 4 vCPUs (AMD EPYC).", "PBEsol+U single point (32 atoms, 2×2×2 k-mesh, spin-polarised): 12 s on 4 vCPUs (AMD EPYC).", "HSE06 single point with band energies (32 atoms, 3×3×3 k-mesh, bands at 3 k-points, spin-polarised): 54 s on 32 vCPUs (AMD EPYC).", "Together these used 2.2 vCPU-hours."]}}